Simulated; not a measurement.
{"formula": "Sc6Mg2N", "space_group": "Fm-3m", "property": "optical response and colour of a metal", "method": {"name": "r²SCAN", "program": "dft", "known_error": "In our tests on 21 metals, its reflectance near 633 nm missed the measured one by 4 percentage points in the median, but by 19 to 28 in copper, TiN and AuAl₂, and in an earlier test by 38 in VN."}, "notes": ["The spectrum is that of independent particles, without local fields or spin–orbit coupling. The free electrons' damping isn't calculated, but taken as 0.1 eV. The transitions between bands are smeared by 0.1 eV, and their lifetimes, which would smooth peaks and dips, are left out.", "A reflectance is a flat surface's at normal incidence, and the colour is that of its mirror reflection in daylight. They and ε are means over polarisations. The film is free-standing and has that mean ε, and the sunlight is AM1.5G. The sphere is far smaller than the wavelength, and a value for a range is a mean over photon energy. The dip is the lowest clear local minimum from 390 to 750 nm, and its place is only rough.", "The lowest plasmon is taken as the first energy at which ε₁ rises through zero with an ε₂ under 2, or under 5 if that zero is sharp. The strongest peak of energy loss can lie far higher. Over 8 eV ε₁ often grazes zero, so the plasmon can be many eV wide, and another zero could have counted. Its energy hasn't been tested against measurement."], "values": {"unscreened_plasma_energy_of_free_electrons_eV": 1.81, "lowest_plasmon_eV": 12.24, "interband_onset_eV": null, "reflectance_percent": {"450 nm": 38, "550 nm": 50, "633 nm": 60, "650 nm": 60}, "permittivity_at_633_nm": {"ε1": -6.9, "ε2": 14}, "dip_in_reflectance": {"wavelength_nm": 460, "reflectance_percent": 38}, "interband_ε2": {"0.5 eV": 56, "0.75 eV": 51, "1 eV": 40, "1.25 eV": 26, "1.5 eV": 19, "2 eV": 13, "3 eV": 9.2, "5 eV": 8.2}, "plasmonic_quality_−ε1/ε2_at_633_nm": 0.48, "colour_CIELAB": {"L*": 77, "a*": 6, "b*": 13, "C*": 14}, "sunlight_absorbed_by_an_opaque_piece_percent": 44, "daylight_through_a_10_nm_film_percent": 41, "absorption_of_a_small_sphere_in_water_um2_per_um3": {"400 to 700 nm": 26, "700 to 1350 nm": 6.0}, "mean_interband_ε2_from_800_to_2500_nm": 38}, "structure": {"cell": {"a": 9.136}, "sites": [["Sc", "24e", 0.2423, 0, 0], ["Mg", "8c", 0.25, 0.25, 0.25], ["N", "4a", 0, 0, 0]], "relaxed_in": "r²SCAN", "starting_structure": "a calculated one from the Alexandria database"}, "ground_state": {"method": "r²SCAN", "program": "dft", "energy_above_hull_meV_per_atom": 33, "magnetic_order": "none"}, "notes_on_the_results": {"notes": ["The mean ε₁ first rises through zero at 0.19 eV, but with an ε₂ of 52 that is too damped to count as a plasmon. The lowest zero that is sharp, or has little loss, is the plasmon at 12.24 eV.", "Up to 8 eV, the mean ε₂ of the transitions between bands has local peaks of 64 at 0.6 eV, 10 at 2.9 eV, 8.8 at 5.3 eV and 5.1 at 7.4 eV. It is already over 1 at 0.3 eV, the lowest energy that is looked at, so no onset is given. A clear window, in which it stays under 1 just above the plasmon, is looked for only where the plasmon lies under 5 eV.", "Between 0.5 and 5 eV, a small sphere of it in water absorbs with its most prominent peak at 3.54 eV, where its cross-section for each volume is 71 μm² per μm³ and ε is −1.6 + 4.5i. The sphere's plasmon needs ε₁ near −3.5 and a small ε₂."]}, "run_times": {"this_property": ["r²SCAN single point with independent-particle optics (9 atoms, 7×7×7 k-mesh, 85 empty bands): 2.1 min on 4 vCPUs (AMD EPYC)."]}}